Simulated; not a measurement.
{"formula": "Zr3PdPt2Zn3", "space_group": "P-62m", "property": "Bader charges", "method": {"name": "r²SCAN, with Bader's analysis of the density", "program": "our DFT code", "known_error": "In our tests on over 100 crystals, our DFT code's and VASP's mean charges of an element differed by 0.01 e in the median, and by about 0.3 e at most, in perchlorates, where our DFT code's match a calculation with all the electrons."}, "notes": ["A Bader charge is not an oxidation state: in a salt it's usually smaller, and in an alloy it also counts how the atoms share the space.", "Our own script averages the atoms' charges, and gives any maximum of the density on a bond between two like atoms of a non-metal or metalloid to those atoms.", "Electrons between the atoms, as in an electride, count as an atom's unless the density has a maximum there.", "The values leave out spin–orbit coupling."], "structure": {"cell": {"a": 7.186, "c": 3.488}, "sites": [["Zr", "3f", 0.4021, 0, 0], ["Pd", "1a", 0, 0, 0], ["Pt", "2d", "1/3", "2/3", 0.5], ["Zn", "3g", 0.7359, 0, 0.5]], "relaxed_in": "r²SCAN", "starting_structure": "a calculated one from the Open Quantum Materials Database"}, "values": {"mean_charges_e": {"Zr": 1.73, "Pd": -1.14, "Pt": -1.95, "Zn": -0.05}, "mean_basin_volumes_Å3": {"Zr": 13.9, "Pd": 20.4, "Pt": 24.6, "Zn": 14.9}}, "ground_state": {"method": "r²SCAN", "program": "our DFT code", "energy_above_hull_meV_per_atom": 0, "magnetic_order": "none"}, "run_times": {"this_property": ["Our DFT code, r²SCAN single point with Bader charges (9 atoms, 686 k-points): 31 s on 4 vCPUs (AMD EPYC)."]}}